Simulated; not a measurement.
{"property": "energy of a planar fault", "host": "Ir", "host_structure": "fcc", "fault": "intrinsic stacking fault on (1 1 1)", "series": ["The intrinsic stacking fault on (1 1 1) in fcc crystals", "Planar faults in fcc Ir"], "definition": "The energy is the excess over the perfect crystal, for each unit of the fault's area.", "method": "r²SCAN in our DFT code, with plane waves and PAW, in a periodic cell of 11 atoms with no vacuum, and one fault in its 24 Å. The stacking defines the structure, so none was searched for. The atoms and the cell relaxed along the normal, keeping the threefold symmetry. The plane waves faded out smoothly about a cutoff of 570 eV, with Gaussian smearing of 0.2 eV, and energies are taken to zero width. It was relaxed on 22×22×3 k-points, and its energy is on 41×41×5. Our DFT code's search for lower electronic states ran on each final structure, on the coarser mesh, and included magnetic ones. PBEsol, RPBE and LDA repeated it as single points on r²SCAN's structures, at 330, 330 and 330 eV. The structures were scaled by 0.996 for PBEsol, 1.011 for RPBE and 0.991 for LDA, which brings the pure host to that functional's own volume. As one of a random few per cent, r²SCAN's single points were repeated in VASP 6.6.1, at 520 eV and from our DFT code's moments, on the coarser mesh and with our DFT code's change to the finer one added. There is no spin–orbit coupling, and no vibration or temperature. Neighbours are listed out to 3.32 Å, or to 1.22 times the nearest one's distance if that is more.", "known_errors": "Against measured intrinsic faults in eight fcc metals, three of them from compilations, the median error was 7% (11 mJ/m²) in r²SCAN, 9% in PBEsol and 21% in RPBE. Other stackings weren't checked, nor any hcp metal but Co. Cells half as long again moved 14 faults' energies by 1.2 mJ/m² (0.5%) on average, and at most by 9 (2.5%). A metal's expansion is an estimate, corrected by the finer mesh's stress and a guessed stiffness, and can differ by 0.05 Å from its relaxed structure's.", "fault_energy_mJ_per_m2": {"r2SCAN": 437, "PBEsol": 387, "RPBE": 357, "LDA": 398, "r2SCAN in VASP": 439}, "agreement": "The methods agree on the sign. They span 82, or 20% of their mean size.", "at_the_fault_r2SCAN": {"energy_for_each_cell_of_the_plane_meV": 174.6, "area_of_that_cell_ang2": 6.4, "on_the_coarser_mesh_mJ_per_m2": 423, "expansion_along_the_normal_ang": 0.01, "before_relaxing_mJ_per_m2": 447, "layers_by_cubic_or_hexagonal_stacking": "ccccchhcccc", "nearest_inequivalent_atoms": [{"element": "Ir", "height_ang": -3.34, "stacking": "cubic", "neighbours_ang": "6 Ir at 2.715, 6 Ir at 2.719", "bader_charge_e": 0.02}, {"element": "Ir", "height_ang": -1.12, "stacking": "hexagonal", "neighbours_ang": "9 Ir at 2.718, 3 Ir at 2.741", "bader_charge_e": -0.02}]}, "perfect_crystal_r2SCAN": {"space_group": "Fm-3m (225)", "unstrained_cell_to_which_the_indices_refer": {"a_ang": 3.845, "b_ang": 3.845, "c_ang": 3.845, "alpha": 90.0, "beta": 90.0, "gamma": 90.0}, "bulk_modulus_at_fixed_shape_and_sites_GPa": 377, "atoms": [{"element": "Ir", "neighbours_ang": "12 Ir at 2.719", "bader_charge_e": 0.0}]}, "structure_r2SCAN": {"space_group": "P-3m1 (164)", "cell_ang": [[2.719, 0.0, 0.0], [1.359, 2.355, 0.0], [0.0, 0.0, 24.431]], "atoms_ang": ["Ir 0.000 0.000 -0.005", "Ir 2.719 1.570 2.215", "Ir 1.359 0.785 4.435", "Ir 0.000 0.000 6.658", "Ir 2.719 1.570 8.871", "Ir 1.359 0.785 11.087", "Ir 2.719 1.570 13.334", "Ir 1.359 0.785 15.550", "Ir 0.000 0.000 17.763", "Ir 2.719 1.570 19.986", "Ir 1.359 0.785 22.206"]}, "run_times": ["r²SCAN relaxation of the perfect crystal, in our DFT code (1 atoms): 14 s on 8 vCPUs (AMD EPYC).", "r²SCAN relaxation of a fault, with single points of it and of the perfect crystal, in our DFT code, in which at least one calculation stopped for want of memory (11 atoms): 489 s on 16 vCPUs (AMD EPYC).", "PBEsol search for the perfect crystal's volume, in our DFT code (1 atoms): 5 s on 8 vCPUs (AMD EPYC).", "PBEsol single points on r²SCAN's structures, in our DFT code (11 atoms): 109 s on 16 vCPUs (AMD EPYC).", "RPBE search for the perfect crystal's volume, in our DFT code (1 atoms): 4 s on 8 vCPUs (AMD EPYC).", "RPBE single points on r²SCAN's structures, in our DFT code (11 atoms): 85 s on 16 vCPUs (AMD EPYC).", "LDA search for the perfect crystal's volume, in our DFT code (1 atoms): 4 s on 8 vCPUs (AMD EPYC).", "LDA single points on r²SCAN's structures, in our DFT code (11 atoms): 77 s on 16 vCPUs (AMD EPYC)."]}